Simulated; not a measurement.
{"material": "amorphous Ga₀.₉Si₀.₁O₁.₅₅ on monolayer MoTe₂", "family": "amorphous insulators on monolayer channels", "design": {"channel": "MoTe2", "host": "Ga", "guest": "Si", "share": 0.1, "nitrogen": 0}, "what": "one periodic stack of amorphous Ga₀.₉Si₀.₁O₁.₅₅ and monolayer MoTe₂, with two interfaces", "formula": "Ga60Mo12H8O108Si7Te24", "method": "A stack is periodic, with one perfect trigonal prismatic sheet of 12 formula units between the two faces of a film of the insulator. The film was melted and quenched alone by the learned potential PET-MAD, with every mass set to 25 u, and four hydrogens on each face, which extra anions balance (two H₂O in an oxide). Restraints kept it within 21 Å, the anions apart, and each hydrogen on an anion near its face. That potential, with D3's dispersion, laid the sheet on the film and set the stack's height. Then r²SCAN+rVV10 relaxed its atoms for up to about eight steps at Γ, and r²SCAN at one other k-point lined up the sheet and the film's middle by the potentials at their atoms. The insulator's edges are medians over 6 cells of the glass alone, which PET-MAD quenched and r²SCAN relaxed. They are from PBE0 with 1/ε∞ of exact exchange, in one snapshot of PET-MAD's zero-point and 300 K vibrations. The sheet is cut from the 2H crystal, as r²SCAN+rVV10 relaxes that. Its edges are the free sheet's in HSE06, each moved as spin–orbit coupling moves r²SCAN's. The code is our DFT code, but for the crystal, the spin–orbit shifts and the glass's ε∞, which are VASP's.", "check_against_measurements": {"summary": "This method failed its check, against 20 barriers for holes by photoemission on MoS₂ and WS₂ of one or more layers. A change of insulator was 1.31 eV off (root mean square), where 0.5 was allowed and predicting no change gives 1.28. The values were 1.0 eV off, and the worst, one each of TiO₂ and ZnO, 2.5 eV. Three changes of channel on silica were 0.95 eV off, against 0.57. Six conduction edges by internal photoemission were from 0.4 eV too low to 1.4 eV too high. These figures are from before hydrogen was tethered to the anions in the melt. The channel's gap, which the barrier for electrons subtracts, is unchecked, as are the density, the permittivity and the bonds.", "properties": {}}, "caveats": ["The barriers rest on the dipoles of the film's faces, which the potential and the assumed amount of hydrogen set, and the standard errors leave that out. The potential feels no long-range field, and nothing keeps a film unpolarised. So a stack's barriers are for the film's middle, between faces whose own can differ by 2 eV. An insulator that is grown on a sheet may meet it quite differently, and its screening of the sheet's gap isn't included.", "A stack has a gap if r²SCAN gives it over 0.3 eV at its one k-point. The others are averaged in, and the mean is unsound if they are the majority.", "By our own rule, a cell is partly crystallised if its cations' strongest Bragg peak is over half a perfect crystal's. Glassy ones have 0.15 to 0.4 of it, and some lie between.", "The hybrid's gaps of these glasses can miss those of real films by about 2 eV either way. Silica's is 9.9 eV against a measured 8.9 (Afanas'ev and Stesmans, 2000).", "The quick quench leaves defects in some films, such as molecules of water, or silicon with under four anions."], "this_stack": {"electron_barrier_ev": -1.141, "hole_barrier_ev": 4.932, "r2scan_gap_at_one_k_point_ev": 0.132}, "mean_of_all_stacks": {"electron_barrier_ev": -0.039, "hole_barrier_ev": 3.83, "percent_with_a_gap": 93.75}, "partly_crystallised": false, "strongest_bragg_peak_of_the_cations": 0.145, "closest_pair_across_without_hydrogen": {"atoms": "Te–O", "angstrom": 2.96}, "hydrogens_on_no_anion": 0, "oxygens_with_two_or_more_hydrogens": 0, "silicons_with_under_four_anions": 0, "quench_ps": 15.6, "structure_from_learned_potential": {"lattice_angstrom": [[12.271, 0.0, 0.0], [-6.135, 10.627, 0.0], [0.0, 0.0, 27.562]], "sites_fractional": [["Mo", 0.156, 0.6529, 0.0525], ["Te", 0.822, 0.3186, 0.9876], ["Te", 0.8216, 0.3185, 0.1175], ["Mo", 0.3224, 0.9846, 0.0511], ["Te", 0.989, 0.6526, 0.9883], ["Te", 0.9885, 0.6536, 0.1176], ["Mo", 0.156, 0.1521, 0.0512], ["Te", 0.8193, 0.8162, 0.987], ["Te", 0.8206, 0.8187, 0.1163], ["Mo", 0.321, 0.4845, 0.0519], ["Te", 0.9895, 0.154, 0.9867], ["Te", 0.9895, 0.1509, 0.117], ["Mo", 0.4887, 0.8187, 0.0515], ["Te", 0.1539, 0.4854, 0.9869], ["Te", 0.1557, 0.4858, 0.1176], ["Mo", 0.4888, 0.3194, 0.0519], ["Te", 0.1549, 0.9841, 0.9862], ["Te", 0.1556, 0.984, 0.1156], ["Mo", 0.6538, 0.6505, 0.052], ["Te", 0.3226, 0.3192, 0.9862], ["Te", 0.3216, 0.3183, 0.1172], ["Mo", 0.822, 0.9854, 0.0513], ["Te", 0.488, 0.6509, 0.9865], ["Te", 0.4869, 0.6511, 0.1169], ["Mo", 0.6553, 0.1512, 0.0522], ["Te", 0.3213, 0.8172, 0.986], ["Te", 0.3231, 0.8199, 0.117], ["Mo", 0.8218, 0.4858, 0.0526], ["Te", 0.4896, 0.1524, 0.9866], ["Te", 0.4877, 0.1516, 0.1167], ["Mo", 0.9874, 0.819, 0.0518], ["Te", 0.6567, 0.4855, 0.9865], ["Te", 0.6545, 0.4853, 0.1177], ["Mo", 0.989, 0.3191, 0.0526], ["Te", 0.6558, 0.9855, 0.9861], ["Te", 0.6556, 0.9845, 0.117], ["Ga", 0.8487, 0.2518, 0.3817], ["O", 0.6875, 0.8356, 0.5572], ["O", 0.1113, 0.3083, 0.7724], ["O", 0.49, 0.4838, 0.3367], ["O", 0.27, 0.2986, 0.7026], ["Ga", 0.6726, 0.8332, 0.6245], ["O", 0.3648, 0.5767, 0.4079], ["O", 0.6426, 0.7052, 0.3787], ["Ga", 0.9751, 0.9257, 0.6217], ["Ga", 0.8329, 0.0246, 0.8062], ["O", 0.8911, 0.9525, 0.4741], ["O", 0.5556, 0.0271, 0.7743], ["O", 0.5278, 0.7607, 0.7562], ["O", 0.0841, 0.2084, 0.4755], ["O", 0.7378, 0.3336, 0.7323], ["Ga", 0.3681, 0.3849, 0.2907], ["Ga", 0.267, 0.5775, 0.4621], ["Ga", 0.0394, 0.5122, 0.3891], ["O", 0.1468, 0.9729, 0.8503], ["O", 0.0774, 0.1668, 0.2803], ["O", 0.4373, 0.1384, 0.5628], ["O", 0.3062, 0.287, 0.5433], ["O", 0.3117, 0.0528, 0.7341], ["O", 0.8129, 0.739, 0.7346], ["Ga", 0.768, 0.9989, 0.3328], ["Ga", 0.5771, 0.7165, 0.513], ["Ga", 0.5198, 0.6409, 0.2546], ["Ga", 0.0523, 0.9443, 0.5237], ["O", 0.2364, 0.4003, 0.3186], ["Ga", 0.591, 0.2896, 0.5573], ["Ga", 0.2908, 0.5531, 0.3445], ["O", 0.3648, 0.3007, 0.4423], ["Ga", 0.0606, 0.2522, 0.3307], ["O", 0.8326, 0.9527, 0.6436], ["O", 0.5525, 0.5284, 0.7358], ["O", 0.1123, 0.9198, 0.5843], ["O", 0.1269, 0.0749, 0.766], ["O", 0.2777, 0.7313, 0.4492], ["Ga", 0.4777, 0.037, 0.4149], ["Si", 0.4819, 0.8367, 0.3153], ["Ga", 0.6518, 0.0946, 0.6419], ["O", 0.412, 0.6903, 0.509], ["O", 0.317, 0.2204, 0.2855], ["O", 0.6662, 0.6582, 0.2861], ["Ga", 0.633, 0.5509, 0.5994], ["O", 0.3705, 0.8135, 0.7118], ["O", 0.1535, 0.0453, 0.2241], ["Ga", 0.1455, 0.3454, 0.7079], ["O", 0.2196, 0.2402, 0.873], ["Ga", 0.3389, 0.0405, 0.5129], ["Ga", 0.807, 0.6939, 0.8018], ["O", 0.9781, 0.0162, 0.5632], ["Ga", 0.3551, 0.2972, 0.6079], ["O", 0.9091, 0.8073, 0.2214], ["O", 0.4833, 0.8382, 0.3742], ["O", 0.0095, 0.2438, 0.6667], ["O", 0.6891, 0.6816, 0.4751], ["Si", 0.9988, 0.8936, 0.863], ["O", 0.5842, 0.9199, 0.633], ["O", 0.8115, 0.1669, 0.7903], ["Ga", 0.1512, 0.1993, 0.8118], ["Ga", 0.514, 0.7251, 0.4053], ["Ga", 0.0224, 0.5669, 0.639], ["Ga", 0.5491, 0.8833, 0.8038], ["O", 0.622, 0.6685, 0.6428], ["O", 0.9699, 0.7771, 0.5018], ["O", 0.3694, 0.5331, 0.783], ["O", 0.3954, 0.7734, 0.8328], ["O", 0.5111, 0.0709, 0.6828], ["Si", 0.1723, 0.11, 0.2786], ["O", 0.8587, 0.1675, 0.3277], ["Ga", 0.697, 0.1655, 0.7486], ["O", 0.7942, 0.1599, 0.5979], ["O", 0.055, 0.9949, 0.6803], ["O", 0.8595, 0.4084, 0.3813], ["O", 0.1021, 0.4738, 0.6189], ["O", 0.9477, 0.3, 0.5404], ["O", 0.5268, 0.5642, 0.546], ["Ga", 0.6696, 0.0066, 0.4476], ["O", 0.0403, 0.6558, 0.5784], ["O", 0.8127, 0.5552, 0.4487], ["Ga", 0.741, 0.451, 0.394], ["O", 0.4299, 0.6846, 0.301], ["Ga", 0.4098, 0.9746, 0.7366], ["O", 0.9155, 0.8711, 0.8119], ["O", 0.5276, 0.3762, 0.5975], ["Ga", 0.9831, 0.633, 0.8623], ["O", 0.3231, 0.4332, 0.612], ["Ga", 0.424, 0.0972, 0.631], ["Ga", 0.27, 0.5423, 0.6333], ["Ga", 0.1109, 0.7169, 0.7252], ["O", 0.3075, 0.9061, 0.7985], ["Si", 0.4871, 0.2862, 0.4479], ["O", 0.3289, 0.9424, 0.3838], ["O", 0.1451, 0.7285, 0.6592], ["O", 0.2021, 0.6704, 0.7717], ["O", 0.0547, 0.6833, 0.4016], ["O", 0.8747, 0.4086, 0.632], ["Ga", 0.9946, 0.9555, 0.3516], ["O", 0.2496, 0.5207, 0.7001], ["Ga", 0.7942, 0.8078, 0.2598], ["O", 0.9108, 0.495, 0.9007], ["Ga", 0.5467, 0.6372, 0.7873], ["O", 0.6463, 0.793, 0.2232], ["O", 0.0742, 0.8322, 0.7522], ["O", 0.3871, 0.8784, 0.2929], ["Ga", 0.9509, 0.0996, 0.4336], ["O", 0.6233, 0.236, 0.6239], ["O", 0.6896, 0.9173, 0.8353], ["Si", 0.6329, 0.5932, 0.3407], ["Ga", 0.9559, 0.3163, 0.6152], ["O", 0.2291, 0.4485, 0.5059], ["Ga", 0.22, 0.118, 0.7031], ["Ga", 0.3537, 0.46, 0.5443], ["O", 0.5708, 0.368, 0.4962], ["O", 0.1269, 0.9888, 0.3146], ["Ga", 0.2006, 0.9717, 0.7879], ["Ga", 0.4106, 0.8328, 0.6471], ["O", 0.9639, 0.9752, 0.9002], ["O", 0.895, 0.2166, 0.4422], ["O", 0.3449, 0.2854, 0.7938], ["O", 0.9595, 0.4245, 0.8108], ["Si", 0.2629, 0.7656, 0.8205], ["Ga", 0.7707, 0.8195, 0.429], ["O", 0.865, 0.7602, 0.6085], ["O", 0.7064, 0.256, 0.5268], ["O", 0.7556, 0.0665, 0.511], ["O", 0.6167, 0.8277, 0.456], ["O", 0.3681, 0.6958, 0.6108], ["O", 0.9176, 0.8282, 0.4001], ["O", 0.4398, 0.1361, 0.4592], ["O", 0.5807, 0.3264, 0.4029], ["O", 0.9798, 0.1491, 0.8377], ["Ga", 0.9497, 0.7167, 0.4368], ["O", 0.6249, 0.9196, 0.2957], ["O", 0.8521, 0.9157, 0.3118], ["Ga", 0.8789, 0.0807, 0.6877], ["Ga", 0.2316, 0.774, 0.392], ["Ga", 0.8292, 0.9721, 0.5331], ["O", 0.7794, 0.9759, 0.4004], ["O", 0.1554, 0.7162, 0.8605], ["Ga", 0.8835, 0.4695, 0.7648], ["O", 0.88, 0.0032, 0.7439], ["O", 0.3421, 0.9241, 0.621], ["O", 0.7586, 0.129, 0.6933], ["O", 0.1934, 0.6262, 0.355], ["Ga", 0.183, 0.8192, 0.5944], ["Ga", 0.3816, 0.8225, 0.4994], ["Ga", 0.3432, 0.656, 0.7467], ["Ga", 0.235, 0.2191, 0.4841], ["Ga", 0.7292, 0.3739, 0.665], ["O", 0.1982, 0.0511, 0.4918], ["O", 0.7151, 0.515, 0.6579], ["O", 0.7512, 0.5495, 0.5547], ["Ga", 0.9139, 0.6875, 0.5627], ["O", 0.316, 0.1587, 0.6443], ["O", 0.2807, 0.8743, 0.5292], ["Ga", 0.6901, 0.6235, 0.6958], ["O", 0.5071, 0.967, 0.4723], ["Ga", 0.0459, 0.3382, 0.4826], ["O", 0.0369, 0.1134, 0.3778], ["Ga", 0.6916, 0.5397, 0.4924], ["Ga", 0.9674, 0.9098, 0.7405], ["O", 0.034, 0.3631, 0.3658], ["O", 0.8807, 0.5931, 0.8045], ["Si", 0.7935, 0.1995, 0.5401], ["Ga", 0.3858, 0.4097, 0.7484], ["O", 0.6521, 0.1121, 0.4023], ["Ga", 0.972, 0.2866, 0.8077], ["O", 0.9452, 0.7533, 0.8836], ["O", 0.7422, 0.5639, 0.3524], ["O", 0.4214, 0.4848, 0.2355], ["O", 0.6558, 0.6365, 0.829], ["O", 0.9751, 0.5579, 0.7115], ["O", 0.0892, 0.4872, 0.451], ["H", 0.3636, 0.925, 0.3153], ["H", 0.636, 0.8608, 0.2374], ["H", 0.1771, 0.108, 0.1991], ["H", 0.9909, 0.8831, 0.2252], ["H", 0.9015, 0.429, 0.879], ["H", 0.9749, 0.0533, 0.8858], ["H", 0.2062, 0.1623, 0.887], ["H", 0.3714, 0.3143, 0.8268]]}, "structure_after_r2scan": {"lattice_angstrom": [[12.271, 0.0, 0.0], [-6.135, 10.627, 0.0], [0.0, 0.0, 27.562]], "sites_fractional": [["Mo", 0.1361, 0.6315, 0.0553], ["Te", 0.8017, 0.2976, 0.99], ["Te", 0.8013, 0.2983, 0.1208], ["Mo", 0.3037, 0.9633, 0.0547], ["Te", 0.9694, 0.6325, 0.9905], ["Te", 0.9684, 0.632, 0.1203], ["Mo", 0.1358, 0.131, 0.0547], ["Te", 0.7983, 0.7949, 0.9891], ["Te", 0.8005, 0.7966, 0.1189], ["Mo", 0.3002, 0.463, 0.0556], ["Te", 0.9689, 0.134, 0.9905], ["Te", 0.9682, 0.1298, 0.1201], ["Mo", 0.4677, 0.7971, 0.0548], ["Te", 0.1346, 0.4642, 0.9899], ["Te", 0.1347, 0.4648, 0.1211], ["Mo", 0.4691, 0.2976, 0.0555], ["Te", 0.1368, 0.9638, 0.9898], ["Te", 0.1343, 0.9615, 0.1184], ["Mo", 0.6331, 0.6288, 0.0549], ["Te", 0.3032, 0.2983, 0.9902], ["Te", 0.3012, 0.2961, 0.1208], ["Mo", 0.8012, 0.9637, 0.0542], ["Te", 0.4664, 0.6291, 0.9897], ["Te", 0.4672, 0.6302, 0.1201], ["Mo", 0.6353, 0.1314, 0.0553], ["Te", 0.302, 0.7967, 0.9891], ["Te", 0.3025, 0.7976, 0.1206], ["Mo", 0.8019, 0.4644, 0.055], ["Te", 0.4693, 0.1316, 0.9897], ["Te", 0.468, 0.1302, 0.1206], ["Mo", 0.9666, 0.7972, 0.0544], ["Te", 0.6353, 0.4634, 0.9894], ["Te", 0.6354, 0.4644, 0.1207], ["Mo", 0.9682, 0.299, 0.0558], ["Te", 0.6345, 0.9645, 0.9893], ["Te", 0.6353, 0.9641, 0.1196], ["Ga", 0.858, 0.2604, 0.3807], ["O", 0.691, 0.8411, 0.557], ["O", 0.1131, 0.3088, 0.7712], ["O", 0.4982, 0.4918, 0.3399], ["O", 0.2737, 0.3023, 0.7015], ["Ga", 0.6755, 0.8368, 0.6246], ["O", 0.3696, 0.5827, 0.4083], ["O", 0.6494, 0.7153, 0.3788], ["Ga", 0.9795, 0.9315, 0.6208], ["Ga", 0.8382, 0.0187, 0.8061], ["O", 0.8951, 0.958, 0.4751], ["O", 0.5581, 0.0285, 0.7724], ["O", 0.5371, 0.7619, 0.7511], ["O", 0.088, 0.2145, 0.4758], ["O", 0.7397, 0.3341, 0.7306], ["Ga", 0.3768, 0.3886, 0.2944], ["Ga", 0.2708, 0.5835, 0.4619], ["Ga", 0.0449, 0.519, 0.3883], ["O", 0.1463, 0.9749, 0.8488], ["O", 0.0884, 0.1695, 0.2827], ["O", 0.4404, 0.1423, 0.5617], ["O", 0.3101, 0.2928, 0.5427], ["O", 0.3138, 0.0548, 0.7327], ["O", 0.8188, 0.743, 0.7354], ["Ga", 0.7728, 0.0046, 0.3332], ["Ga", 0.581, 0.7221, 0.513], ["Ga", 0.5234, 0.6439, 0.2537], ["Ga", 0.0545, 0.95, 0.5226], ["O", 0.2436, 0.4043, 0.3212], ["Ga", 0.5937, 0.2939, 0.5572], ["Ga", 0.2981, 0.5597, 0.3442], ["O", 0.3692, 0.3079, 0.4418], ["Ga", 0.0699, 0.2575, 0.3316], ["O", 0.8363, 0.9585, 0.642], ["O", 0.5588, 0.5283, 0.7345], ["O", 0.1165, 0.926, 0.5831], ["O", 0.1308, 0.0791, 0.7645], ["O", 0.2806, 0.7368, 0.4492], ["Ga", 0.4813, 0.042, 0.4146], ["Si", 0.4862, 0.8413, 0.3157], ["Ga", 0.6547, 0.0985, 0.6413], ["O", 0.4162, 0.6965, 0.5089], ["O", 0.3278, 0.2246, 0.293], ["O", 0.6714, 0.6652, 0.2864], ["Ga", 0.6378, 0.5555, 0.5995], ["O", 0.3763, 0.8176, 0.7117], ["O", 0.1747, 0.0484, 0.2292], ["Ga", 0.1499, 0.3501, 0.7077], ["O", 0.2292, 0.259, 0.8691], ["Ga", 0.3413, 0.0456, 0.5119], ["Ga", 0.8176, 0.7003, 0.8053], ["O", 0.9826, 0.0232, 0.5628], ["Ga", 0.3581, 0.3018, 0.6075], ["O", 0.9209, 0.8161, 0.2252], ["O", 0.4829, 0.8412, 0.3749], ["O", 0.014, 0.2492, 0.6657], ["O", 0.6925, 0.6862, 0.4749], ["Si", 0.9988, 0.8979, 0.8611], ["O", 0.5876, 0.924, 0.6324], ["O", 0.8126, 0.1629, 0.7899], ["Ga", 0.1538, 0.2017, 0.8107], ["Ga", 0.5184, 0.7311, 0.4055], ["Ga", 0.0249, 0.5713, 0.6373], ["Ga", 0.5538, 0.8831, 0.7985], ["O", 0.6281, 0.6731, 0.643], ["O", 0.9746, 0.7826, 0.501], ["O", 0.3763, 0.5365, 0.7813], ["O", 0.3907, 0.7633, 0.8204], ["O", 0.5124, 0.0728, 0.6813], ["Si", 0.185, 0.114, 0.2822], ["O", 0.8666, 0.1728, 0.328], ["Ga", 0.7017, 0.1679, 0.7486], ["O", 0.7971, 0.1644, 0.597], ["O", 0.0592, 0.9993, 0.679], ["O", 0.8646, 0.415, 0.3807], ["O", 0.1066, 0.4799, 0.6176], ["O", 0.9513, 0.306, 0.5398], ["O", 0.5308, 0.5697, 0.5458], ["Ga", 0.6728, 0.0121, 0.4474], ["O", 0.0438, 0.6604, 0.577], ["O", 0.8174, 0.5601, 0.4489], ["Ga", 0.7465, 0.4577, 0.3936], ["O", 0.4361, 0.6893, 0.3019], ["Ga", 0.4119, 0.9776, 0.7357], ["O", 0.9155, 0.8872, 0.8107], ["O", 0.5306, 0.3812, 0.5968], ["Ga", 0.9832, 0.6271, 0.8599], ["O", 0.3254, 0.4371, 0.6116], ["Ga", 0.4265, 0.1001, 0.6298], ["Ga", 0.2735, 0.5465, 0.634], ["Ga", 0.1058, 0.7194, 0.7233], ["O", 0.3086, 0.909, 0.7978], ["Si", 0.491, 0.2923, 0.4471], ["O", 0.3317, 0.9481, 0.3845], ["O", 0.1475, 0.7345, 0.6579], ["O", 0.1947, 0.6721, 0.7677], ["O", 0.059, 0.6881, 0.4012], ["O", 0.8776, 0.4115, 0.6299], ["Ga", 0.999, 0.9616, 0.3522], ["O", 0.2512, 0.525, 0.7004], ["Ga", 0.8001, 0.8155, 0.26], ["O", 0.9094, 0.4907, 0.8981], ["Ga", 0.5547, 0.6406, 0.7849], ["O", 0.6517, 0.7913, 0.223], ["O", 0.0743, 0.8368, 0.7516], ["O", 0.3879, 0.8764, 0.2919], ["Ga", 0.9539, 0.1053, 0.4343], ["O", 0.6259, 0.2403, 0.623], ["O", 0.689, 0.9135, 0.8323], ["Si", 0.6405, 0.6031, 0.3412], ["Ga", 0.961, 0.3215, 0.6144], ["O", 0.2333, 0.4546, 0.5057], ["Ga", 0.2234, 0.1224, 0.7022], ["Ga", 0.3576, 0.4656, 0.5443], ["O", 0.5737, 0.3729, 0.4958], ["O", 0.1349, 0.9925, 0.3186], ["Ga", 0.2028, 0.9757, 0.7871], ["Ga", 0.4143, 0.8365, 0.6469], ["O", 0.9619, 0.9691, 0.9019], ["O", 0.9005, 0.2247, 0.4419], ["O", 0.3515, 0.2854, 0.7914], ["O", 0.9632, 0.4236, 0.8066], ["Si", 0.2586, 0.7646, 0.8164], ["Ga", 0.7755, 0.8257, 0.4294], ["O", 0.8707, 0.7659, 0.6072], ["O", 0.7093, 0.2614, 0.5263], ["O", 0.7599, 0.0728, 0.5102], ["O", 0.6206, 0.8335, 0.4562], ["O", 0.373, 0.6993, 0.611], ["O", 0.9222, 0.8343, 0.401], ["O", 0.4431, 0.1421, 0.4583], ["O", 0.5858, 0.3336, 0.4024], ["O", 0.983, 0.148, 0.837], ["Ga", 0.954, 0.7215, 0.4363], ["O", 0.6288, 0.9275, 0.2981], ["O", 0.8566, 0.9213, 0.3131], ["Ga", 0.8828, 0.0865, 0.6863], ["Ga", 0.2366, 0.7796, 0.3914], ["Ga", 0.8326, 0.9788, 0.5341], ["O", 0.7844, 0.9831, 0.4014], ["O", 0.1556, 0.7166, 0.858], ["Ga", 0.8856, 0.4696, 0.7621], ["O", 0.8834, 0.0078, 0.7416], ["O", 0.346, 0.9268, 0.6195], ["O", 0.7625, 0.1344, 0.6923], ["O", 0.1999, 0.632, 0.3552], ["Ga", 0.1857, 0.8242, 0.5937], ["Ga", 0.3846, 0.8279, 0.4993], ["Ga", 0.3475, 0.6614, 0.7482], ["Ga", 0.2391, 0.2251, 0.4834], ["Ga", 0.7336, 0.3777, 0.6639], ["O", 0.2013, 0.0571, 0.4912], ["O", 0.7199, 0.5191, 0.6569], ["O", 0.7548, 0.554, 0.554], ["Ga", 0.9175, 0.6918, 0.5613], ["O", 0.3203, 0.163, 0.6435], ["O", 0.2823, 0.8795, 0.528], ["Ga", 0.6975, 0.628, 0.696], ["O", 0.5103, 0.9725, 0.4723], ["Ga", 0.0504, 0.3448, 0.4824], ["O", 0.0414, 0.119, 0.3791], ["Ga", 0.6945, 0.544, 0.492], ["Ga", 0.9685, 0.9135, 0.7391], ["O", 0.0397, 0.3696, 0.3651], ["O", 0.8844, 0.5923, 0.801], ["Si", 0.7971, 0.2055, 0.5395], ["Ga", 0.3917, 0.4119, 0.7477], ["O", 0.6545, 0.116, 0.402], ["Ga", 0.9723, 0.2833, 0.807], ["O", 0.935, 0.748, 0.8718], ["O", 0.7506, 0.5748, 0.3534], ["O", 0.425, 0.4848, 0.239], ["O", 0.6614, 0.6407, 0.8276], ["O", 0.9721, 0.5606, 0.7078], ["O", 0.0933, 0.4926, 0.4503], ["H", 0.3672, 0.9317, 0.3099], ["H", 0.6392, 0.8616, 0.2156], ["H", 0.2121, 0.1062, 0.2026], ["H", 0.0036, 0.8905, 0.2292], ["H", 0.8933, 0.4212, 0.8771], ["H", 0.9722, 0.0492, 0.8906], ["H", 0.195, 0.1903, 0.892], ["H", 0.3788, 0.3114, 0.8246]]}, "definitions": "The barrier for holes is the channel's valence edge less the insulator's, and that for electrons is the insulator's conduction edge less the channel's. By our own rule, the glass's valence edge passes over one filled level for every 20 anions, which in oxides usually puts it 0.2 to 0.7 eV under the highest, and with nitrogen can put it further. Its conduction edge passes over up to as many empty levels that are spread over fewer than ten atoms.", "run_times": ["r²SCAN and HSE06 on the channel in our DFT code, 2 runs (3 to 12 atoms): 17 to 235 s each on 16 vCPUs (AMD EPYC, Intel Xeon).", "melt, quench and vibrations of the glass with PET-MAD, 6 runs (125 atoms): 2,671 to 3,158 s each on 4 vCPUs (AMD EPYC).", "r²SCAN relaxation of the glass in our DFT code, 6 runs (125 atoms): 157 to 601 s each on 16 vCPUs (AMD EPYC, Intel Xeon).", "levels of the glass in our DFT code, once with HSE06 and twice with dielectric-dependent PBE0, 6 runs (125 atoms): 372 to 672 s each on 16 vCPUs (AMD EPYC).", "melt and quench of the film with PET-MAD, 16 runs (183 atoms): 2,686 to 5,617 s each on 4 vCPUs (AMD EPYC).", "relaxation of the sheet on the film with PET-MAD and D3, 16 runs (219 atoms): 542 to 863 s each on 4 vCPUs (AMD EPYC).", "r²SCAN+rVV10 relaxation of the stack in our DFT code, 16 runs (219 atoms): 113 to 386 s each on 16 vCPUs (AMD EPYC, Intel Xeon)."]}